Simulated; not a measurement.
{"formula": "Ti3Cu2Ga", "space_group": "P4/mmm", "property": "a calculation that gave no result", "of": {"calculation": "magnetocrystalline anisotropy", "settings": {"functional": "r2SCAN", "self-consistent": false}}, "method": {"name": "magnetocrystalline anisotropy, for the crystal as relaxed in r²SCAN", "program": "dft"}, "notes": ["The remaining notes are on the crystal's structure and ground state.", "r²SCAN can give a metal moments that are too large, or that the real one lacks, and can choose the wrong order."], "caution": "The crystal's structure or ground state is in some doubt; see the notes after the results.", "structure": {"cell": {"a": 2.793, "c": 11.297}, "sites": [["Ti", "1a", 0, 0, 0], ["Ti", "2g", 0, 0, 0.3245], ["Cu", "2h", 0.5, 0.5, 0.162], ["Ga", "1d", 0.5, 0.5, 0.5]], "relaxed_in": "r²SCAN", "starting_structure": "a calculated one from the Alexandria database"}, "ground_state": {"method": "r²SCAN", "program": "dft", "energy_above_hull_meV_per_atom": 72, "magnetic_order": "antiferromagnetic", "kind_of_order_is_decided_in_this_method": false}, "notes_on_the_results": {"notes": ["The anisotropy is not settled, since the spins' response to spin–orbit coupling could not be solved.", "The remaining notes are on the crystal's structure and ground state.", "The magnetic order is undecided, since the lowest states are too close to rank with confidence."]}, "run_times": {"this_calculation": ["r²SCAN single point with force-theorem magnetic anisotropy, stopped by an error (12 atoms, 242 k-points, spin-polarised): 47 s on 16 vCPUs (AMD EPYC)."]}}